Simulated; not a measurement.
{"property": "core-level binding energies and their shifts (XPS)", "surface": "Ir(111), with a quarter layer of O in fcc hollows (2×2)", "species": "Cl2 (chlorine), after a reaction on the surface. It is split into 2 × Cl (bonded to the surface's Ir). Within the adsorbate 1 Cl–Cl bond opened. Within the slab 2 Ir–O bonds opened and 2 Ir–O bonds formed.", "structure_from": "r²SCAN+rVV10 in our DFT code relaxed it, after a search with a learned potential. That search was for the whole adsorbate and met this product on the way, so other products may lie lower, and the barrier to it wasn't calculated. In that functional it lies at -3.27 eV from the clean slab and the free adsorbate.", "series": ["Core levels of the products of the adsorption of the halogens on Ir(111), with a quarter layer of O in fcc hollows (2×2), changing the halogen", "Core levels of the products of the adsorption of chlorinating gases on Ir(111), with a quarter layer of O in fcc hollows (2×2), changing the gas", "Core levels of the products of the adsorption of Cl2 on metals with adsorbed O, changing the metal, with its usual cover of O"], "slab": "The slab was cut from the bulk crystal, with 4 atomic layers. The lowest 2 are held at the bulk's places. Here its cell has 64 Ir, 4 O and 2 Cl in all, on 1.02 nm², which makes 0.98 of the added species per nm².", "definition": "A binding energy is the energy that takes one electron out of that atom's core shell, with the other electrons relaxed and the nuclei held, as in the main line of an X-ray photoelectron spectrum (XPS). It counts from the Fermi level. For a shift from a gas, the clean face's work function is added. A shift is this line less the other, so that a positive one is a higher binding energy. Its initial-state part is the change in the depth of the shell's Kohn–Sham level without a hole, and its final-state part is the rest, which is negative where the hole is better screened. Satellites, multiplets and vibrations are left out.", "method": "Plane-wave PAW DFT in VASP 6.6.1, in r²SCAN, RPBE and PBEsol, all on that one structure, with a cutoff of 450 eV, real-space projectors, Gaussian smearing of 0.15 eV, a shifted 3×3 mesh, and the Coulomb kernel cut off across the vacuum. The PAW files are Ir, O and Cl_GW. Each energy is the difference of two self-consistent total energies, with and without the hole (ΔSCF). The hole is spherical and has no spin, and the rest of the core is frozen. The runs have no spin. The electron goes to the Fermi level. Our own classical correction, for a charge and its mirror image with the calculated dipole, takes out the repulsion of the hole's periodic images. Charges are Bader's, from critic2, and count the hole's own. They're only a rough guide to a shift, since a hole makes its atom's basin swell, and the border between two atoms of one element moves easily. So a species' gain of Bader electrons overstates what the hole draws from the slab, most of all where its atom is bonded to the surface. A bond here is a distance within about 0.4 Å of the sum of two covalent radii.", "scale": "The calculation gives only differences, so each functional is made to match one measured line of each element, which no shift depends on: Cl 2p3/2 at 207.39 eV in HCl gas (as given by Beach, 1985); Ir 4f7/2 at 60.8 eV from the Fermi level in iridium (as given by the X-Ray Data Booklet).", "known_errors": "Our lab check was on faces of metals, clean and with atoms or small molecules. r²SCAN missed 19 measured shifts of the substrate's own top atoms by 0.07 eV on average, or 20% of their mean size (RPBE by 0.06 eV and PBEsol by 0.06 eV), and by 0.1 at most, and had the right sign in 15 of the 15 of 0.2 eV or more. It missed 34 binding energies by 0.20 eV on average, or 0.05% (RPBE by 0.26 eV and PBEsol by 0.27 eV), and by 0.7 at most. In a change of those from one species or surface to another it missed by 0.29 eV, or 23% of the changes' mean size. That met our own marks. On the molecules by which we chose the PAW files, r²SCAN's shifts differed on average from those of all-electron PySCF, whose whole core relaxes, by 0.09 eV for Cl (3%; 7 molecules; 0.03 eV in the final-state part alone). No all-electron calculation has tested the frozen core of Ir. In tests on Al, Cu or Ru, a line moved by 0.02 eV on average and 0.07 at most with the holes twice as far apart, at the same coverage (6 holes, in PBEsol); by 0.01 eV on average and 0.02 at most with a finer k-mesh (6 holes, in PBEsol); by 0.04 eV on average and 0.14 at most with a cutoff of 600 eV and exact projectors (6 holes, in r²SCAN). At the top of a tall species the holes' distance moved one by 0.11 eV. No thicker slab of a metal was tested. No shift of a surface species from a free molecule was checked against measurements, and such a one also has the error of the face's vacuum level. The lines are for this coverage, and include the field of the species in the other cells. In three PBEsol tests outside metals, a quarter of the coverage moved a line by 0.14 to 0.37 eV, or 14 to 27% of the species' change to the vacuum level. A line also depends on its structure: bonds 0.02 Å shorter moved one molecule's Hf 4f by 0.22 eV.", "substrate": {"about": "Its own lines are of a hole in a supercell of 64 atoms of the bulk crystal, at the slab's calculated lattice. The scales' crystals have lattices of their own, so even a pure metal's line can differ a little from the one that sets its scale.", "binding_energy_eV": {"Ir 4f7/2": {"r²SCAN": 60.81, "RPBE": 60.81, "PBEsol": 60.81}}, "clean_face's_work_function_eV": {"r²SCAN": 5.71, "RPBE": 5.47, "PBEsol": 5.73}, "work_function_with_the_species_in_r²SCAN_eV": 6.07}, "lines": [{"line": "Cl 2p3/2", "atom": "Cl1", "which_is": "Cl, bonded to 2 Ir of the surface", "atoms_like_it_with_itself": 1, "bond_lengths_ang": {"surface Ir": [2.45, 2.45]}, "height_over_the_clean_face's_outermost_heavy_atom_ang": 0.8, "binding_energy_eV": {"r²SCAN": 197.95, "RPBE": 198.07, "PBEsol": 198.12}, "shifts": [{"from": "free Cl2's Cl bonded to Cl", "eV": {"r²SCAN": -4.26, "RPBE": -4.3, "PBEsol": -4.05}, "initial-state_part_in_r²SCAN_eV": -0.16, "final-state_part_in_r²SCAN_eV": -4.1}], "in_r²SCAN": {"bader_charge_without_and_with_the_hole_e": [-0.34, 0.04], "species'_gain_of_bader_electrons_with_the_hole": 0.65, "correction_for_the_hole's_images_already_included_eV": -0.01}}, {"line": "Cl 2p3/2", "atom": "Cl2", "which_is": "Cl, bonded to Ir of the surface", "atoms_like_it_with_itself": 1, "bond_lengths_ang": {"surface Ir": [2.29]}, "height_over_the_clean_face's_outermost_heavy_atom_ang": 1.1, "binding_energy_eV": {"r²SCAN": 196.81, "RPBE": 196.97, "PBEsol": 197.01}, "shifts": [{"from": "free Cl2's Cl bonded to Cl", "eV": {"r²SCAN": -5.4, "RPBE": -5.39, "PBEsol": -5.16}, "initial-state_part_in_r²SCAN_eV": -1.63, "final-state_part_in_r²SCAN_eV": -3.77}], "in_r²SCAN": {"bader_charge_without_and_with_the_hole_e": [-0.38, 0.07], "species'_gain_of_bader_electrons_with_the_hole": 0.59, "correction_for_the_hole's_images_already_included_eV": -0.02}}, {"line": "Ir 4f7/2", "atom": "Ir3", "which_is": "surface Ir bonded to 9 Ir, and to Cl of the species", "atoms_like_it_with_itself": 3, "bond_lengths_ang": {"Ir": "2.68 to 2.75", "species Cl": [2.29]}, "height_over_the_clean_face's_outermost_heavy_atom_ang": -1.2, "binding_energy_eV": {"r²SCAN": 60.62, "RPBE": 60.63, "PBEsol": 60.64}, "shifts": [{"from": "the substrate's own line", "eV": {"r²SCAN": -0.18, "RPBE": -0.17, "PBEsol": -0.16}, "initial-state_part_in_r²SCAN_eV": -0.2, "final-state_part_in_r²SCAN_eV": 0.02}], "in_r²SCAN": {"bader_charge_without_and_with_the_hole_e": [0.16, -0.03], "range_of_the_like_atoms'_initial-state_shifts_from_this_one_eV": [-0.03, 0.04], "correction_for_the_hole's_images_already_included_eV": 0.0}}], "agreement_of_the_functionals": {"shifts_whose_sign_they_agree_on": 3, "shifts_whose_sign_they_disagree_on": 0, "their_mean_span": "0.17 eV, or 5% of the shifts' mean size"}, "clean_face's_top_atoms'_binding_energies_in_r²SCAN_eV": ["Ir bonded to O and 9 Ir, 1.2 Å deep: 60.71", "Ir bonded to 9 Ir, 1.3 Å deep: 60.08", "Ir bonded to 12 Ir, 3.4 Å deep: 60.88"], "structure": {"about": "In Å, with z along the outward normal. The atoms with lines are numbered, and the rest of the species and the slab's nearest atoms follow.", "cell_ang": [[10.844, 0.0, 0.0], [-5.422, 9.391, 0.0], [0.0, 0.0, 19.0]], "atoms": ["Cl1 0.00 0.00 0.00", "Cl2 -0.80 3.57 0.30", "Ir3 -0.77 3.56 -1.99", "Ir -0.73 -1.15 -2.03", "Ir 0.61 1.21 -2.04", "Ir -0.78 2.02 -4.18", "Ir -2.16 1.25 -2.07", "Ir 0.58 4.35 -4.22", "Ir -2.11 4.35 -4.22", "Ir -3.50 3.60 -2.02", "Ir -2.08 5.96 -1.99", "Ir 1.97 3.54 -2.00", "Ir 0.54 5.98 -2.00", "Ir 1.94 -1.12 -2.09", "O -3.48 5.17 -0.74", "O 1.93 5.15 -0.76", "O -3.42 0.43 -0.69"]}, "run_times": ["the ground state of a slab in VASP, in PBEsol and then RPBE and then r²SCAN (70 atoms): 2,911 s on 16 vCPUs (AMD EPYC).", "a core hole of a slab in VASP, in PBEsol and then RPBE and then r²SCAN, 3 runs (70 atoms): 2,003 to 4,886 s each on 16 vCPUs (AMD EPYC, Intel Xeon)."]}